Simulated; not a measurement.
{"formula": "VMo4Si3", "space_group": "I4/mcm", "property": "relaxed structure and formation energy", "method": {"name": "r²SCAN", "program": "dft", "known_error": "On alloys and other crystals with few anions or none in our tests, it missed measured formation enthalpies by 0.05 eV per atom and volumes by 1.5% on average. Its competing phases and elements may have used any of our builds. Put on one zero, their energies agreed within 0.13 meV per atom in nine of ten, but about one magnetic run in fifty ended in another state."}, "notes": ["A learned potential took the relaxation's first steps, and DFT finished it. No distortion of lower symmetry was looked for, except any that an order of spins or orbitals brings, so the crystal may be unstable against one.", "The hull is built from a list of measured and predicted phases of these elements, in the same method. Most of those were relaxed by a learned potential and then loosely by DFT, which in a few left the potential's cell as it was.", "In our tests the cohesive energies of 22 transition metals missed by 0.4 eV per atom on average, and a compound carries its elements' errors in proportion.", "The states at the Fermi level are averaged over about 0.1 eV.", "A label such as Si1 counts that element's sites, in the structure's order.", "The formation energy is relative to bcc V, bcc Mo and diamond Si.", "Our list of phases has no other structure of this formula, so none was compared.", "The relaxed crystal is itself among the listed phases, one from the Materials Project."], "structure": {"cell": {"a": 9.611, "c": 4.809}, "sites": [["V", "4b", 0, 0.5, 0.25], ["Mo", "16k", 0.0784, 0.2257, 0], ["Si", "4a", 0, 0, 0.25], ["Si", "8h", 0.1625, 0.6625, 0]], "relaxed_in": "r²SCAN", "before_relaxation": {"source": "a calculated one from the Materials Project", "space_group": "I4/mcm", "cell": {"a": 9.611, "c": 4.818}, "sites": [["V", "4b", 0, 0.5, 0.25], ["Mo", "16k", 0.0783, 0.2258, 0], ["Si", "4a", 0, 0, 0.25], ["Si", "8h", 0.1627, 0.6627, 0]]}}, "values": {"formation_energy_eV_per_atom": -0.477, "energy_above_hull_meV_per_atom": 0, "cohesive_energy_eV_per_atom": 5.63, "band_gap_eV": 0.0, "states_at_fermi_level_per_eV_per_atom": 0.54, "unenhanced_sommerfeld_coefficient_mJ_per_K2_per_mol_of_atoms": 1.26, "density_g_per_cm3": 7.76, "volume_Å3_per_atom": 13.88, "magnetic_order": "none", "dimensions_of_bonding": 3, "is_polar": false, "nearest_neighbours_Å": {"Si–Si": 2.4, "V–V": 2.4, "V–Si": 2.51, "Mo–Si": 2.55}, "neighbours": {"V": "2 V at 2.40 Å, 4 Si at 2.51 Å and 8 Mo at 2.99 Å", "Mo": "6 Si at 2.55 to 2.75 Å, 7 Mo at 2.66 to 3.25 Å and 2 V at 2.99 Å", "Si1": "2 Si at 2.40 Å and 8 Mo at 2.59 Å", "Si2": "2 V at 2.51 Å and 8 Mo (2 at 2.55, 2 at 2.56 and 4 at 2.75 Å)"}, "lowest_mixture_of_other_formulas": [{"formula": "Mo5Si3", "space_group": "I4/mcm", "share_of_atoms": 0.6, "formation_energy_eV_per_atom": -0.399, "structure_is_from": "the Materials Project"}, {"formula": "V5Mo5Si6", "space_group": "Amm2", "share_of_atoms": 0.4, "formation_energy_eV_per_atom": -0.533, "structure_is_from": "Alexandria"}], "energy_above_that_mixture_meV_per_atom": -25}, "notes_on_the_results": {"notes": ["No lower state came from starting with parallel or opposed spins."]}, "run_times": {"relaxation_and_ground_state": ["The learned potential PET-OMat, first guess at the structure, which DFT may not use (16 atoms): 17 s on 4 vCPUs (Intel Xeon).", "r²SCAN single point, 12 runs: from 11 s (16 atoms, 160 k-points, light settings) to 2.5 min (32 atoms, 96 k-points, spin-polarised, light settings) on 4 vCPUs, summing to 8.3 min.", "r²SCAN relaxation (16 atoms, 160 k-points, 6 steps): 17 s on 4 vCPUs (AMD EPYC 9R45).", "r²SCAN single point with band energies (16 atoms, 192 k-points, bands at 129 k-points): 34 s on 4 vCPUs (Intel Xeon 6975P-C).", "Together these used 38 vCPU-minutes."]}}